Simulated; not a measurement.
{"formula": "Ca3Pt4Si4", "space_group": "Immm", "property": "surface energy and work function", "of": {"face": "(1 0 0)", "termination": "Ca3Pt4Si4, with Ca3Pt4Si4 at 2.08 Å beneath it as cut"}, "method": {"name": "r²SCAN on a slab", "program": "dft", "known_error": "In our r²SCAN tests, work functions were 0.2 eV too low on average and up to 0.7 (37 faces of 16 crystals), and five elements' mean surface energies within 21% of measurement; compounds' are untested."}, "notes": ["The surface stress is rough: in our test on one face of a metal, it went from 0.8 to 1.9 N/m with the mesh and the thickness.", "The cut breaks 15.7 Ca–Si (3.19 to 3.23 Å), 11.8 Ca–Pt (3.17 to 3.22 Å), 7.9 Pt–Si (2.39 to 2.48 Å) and 3.9 Pt–Pt (2.97 Å) bonds per nm², for the two new faces together.", "The slab is bare and stoichiometric. A learned potential (PET-OMat) chose its cut and starting positions, from which r²SCAN relaxed it. A reconstruction may have been missed, and no other thickness was tried.", "The values leave out spin–orbit coupling."], "structure": {"cell": {"a": 4.152, "b": 4.245, "c": 23.941}, "sites": [["Ca", "2a", 0, 0, 0], ["Ca", "4j", 0.5, 0, 0.144], ["Pt", "4i", 0, 0, 0.2467], ["Pt", "4j", 0.5, 0, 0.4018], ["Si", "4i", 0, 0, 0.4512], ["Si", "4j", 0.5, 0, 0.3033]], "relaxed_in": "r²SCAN", "starting_structure": "a calculated one from the Alexandria database", "slab": {"atoms": 55, "thickness_A": 10.4, "surface_cell": {"a": 4.25, "b": 23.94, "gamma": 90.0}}}, "values": {"surface_energy_J_per_m2": 1.18, "work_function_eV": 3.9, "tensile_surface_stress_averaged_over_directions_N_per_m": 1.1, "outer_atoms_move_out_from_slab_middle_A": {"Ca": {"least": -0.15, "greatest": 0.0}, "Pt": -0.23, "Si": {"least": -0.02, "greatest": 0.18}}}, "ground_state": {"method": "r²SCAN", "program": "dft", "energy_above_hull_meV_per_atom": 18, "magnetic_order": "none"}, "run_times": {"this_property": ["The learned potential PET-OMat, first guess at the structure, which DFT may not use (11 atoms): 8 s on 4 vCPUs (Intel Xeon).", "The learned potential PET-OMat, screening and relaxations of candidate slabs, 3 runs (at most 112 atoms): from 59 s (1 face) to 6.4 min (15 faces) on 16 vCPUs (AMD EPYC), summing to 8.7 min.", "r²SCAN relaxation in a fixed cell, 4 runs (cell with vacuum): from 49 s (33 atoms, 27 k-points, 6 steps) to 2.2 min (66 atoms, 15 k-points, 6 steps) on 16 vCPUs, summing to 5.7 min.", "r²SCAN single point, 8 runs: from 23 s (11 atoms, 1,302 k-points) to 3.3 min (33 atoms, 70 k-points, cell with vacuum) on 16 vCPUs, summing to 15 min.", "Together these used 7.8 vCPU-hours.", "These runs were for 4 cuts of its faces together."]}}